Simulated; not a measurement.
{"formula": "Sr2Pd3AgSb4", "space_group": "P-4m2", "property": "electric field gradients and quadrupole couplings", "method": {"name": "r²SCAN", "program": "our DFT code", "known_error": "In our tests on 74 crystals, 83 quadrupole couplings of various elements lay typically 10% from the measured ones, and within 25% four times in five, though small ones can be far off."}, "notes": ["The gradients are for atoms at rest. Vzz is the tensor's principal value of largest size. A coupling is the size of eQVzz/h, for the isotope's tabulated quadrupole moment Q (Stone, IAEA, INDC(NDS)-0833, 2021). A site's number counts its element's sites in the structure's order.", "Spin–orbit coupling is left out, which can move the gradients at and beside Sb. In our tests it moved some heavy elements' by next to nothing, and Bi's in Bi₂Se₃ by over half."], "caution": "Some of these results are doubtful; see the notes after them.", "structure": {"cell": {"a": 4.679, "c": 10.965}, "sites": [["Sr", "2g", 0, 0.5, 0.245], ["Pd", "1a", 0, 0, 0], ["Pd", "2g", 0, 0.5, 0.6236], ["Ag", "1b", 0.5, 0.5, 0], ["Sb", "1c", 0.5, 0.5, 0.5], ["Sb", "1d", 0, 0, 0.5], ["Sb", "2g", 0, 0.5, 0.8645]], "relaxed_in": "r²SCAN", "starting_structure": "a calculated one from the Alexandria database"}, "values": {"sites": {"Sr": {"Vzz_1e21_V_per_m2": 1.56, "asymmetry": 0.51, "isotope": "87Sr", "quadrupole_coupling_size_MHz": 11.5, "highest_NQR_line_MHz": 1.88}, "Pd1": {"Vzz_1e21_V_per_m2": -0.52, "asymmetry": 0.0, "isotope": "105Pd", "quadrupole_coupling_size_MHz": 8.24, "highest_NQR_line_MHz": 2.47}, "Pd2": {"Vzz_1e21_V_per_m2": -2.9, "asymmetry": 0.17, "isotope": "105Pd", "quadrupole_coupling_size_MHz": 46.3, "highest_NQR_line_MHz": 13.8}, "Ag": {"Vzz_1e21_V_per_m2": -0.61, "asymmetry": 0.0}, "Sb1": {"Vzz_1e21_V_per_m2": -19.7, "asymmetry": 0.0, "Vzz_axis": "along c", "isotope": "121Sb", "quadrupole_coupling_size_MHz": 259, "highest_NQR_line_MHz": 77.6}, "Sb2": {"Vzz_1e21_V_per_m2": -19.3, "asymmetry": 0.0, "Vzz_axis": "along c", "isotope": "121Sb", "quadrupole_coupling_size_MHz": 253, "highest_NQR_line_MHz": 75.8}, "Sb3": {"Vzz_1e21_V_per_m2": 1.6, "asymmetry": 0.71, "Vzz_axis": "along c (towards a neighbouring Pd)", "isotope": "121Sb", "quadrupole_coupling_size_MHz": 21.1, "highest_NQR_line_MHz": 5.84}}}, "ground_state": {"method": "r²SCAN", "program": "our DFT code", "energy_above_hull_meV_per_atom": 13, "magnetic_order": "none"}, "notes_on_the_results": {"notes": ["At Sb3, a coarser mesh of k-points changes the gradient by 9%.", "By Löwdin's projections, Sb1's p orbital along the axis of Vzz holds 1.28 electrons, and the two across it 1.05 each on average; Sb2's p orbital along the axis of Vzz holds 1.28 electrons, and the two across it 1.05 each on average; Sb3's p orbital along the axis of Vzz holds 1.21 electrons, and the two across it 1.27 each on average. These counts move charge from anions to cations, so they compare only between sites with like neighbours, and to about 0.03 electron. In our tests such counts followed large changes of a gradient, but not always those of about 10%.", "The gradient at Pd1 and Pd2 is what is left of large parts that cancel. In our repeats of gradients over 0.3 × 10²¹ V/m² that passed our other checks, our DFT code's and VASP's sizes differed by over a quarter at 3 of 36 sites of Pd and 12 of 55 of Pt.", "At Sr, Pd1, Pd2 and Ag, a coarser mesh of k-points may change the gradient by up to a quarter, or by 0.04 × 10²¹ V/m² where it is small."]}, "run_times": {"this_property": ["Our DFT code, r²SCAN single point with electric field gradients (10 atoms, 1,620 k-points): 26 s on 16 vCPUs (AMD EPYC).", "Our DFT code, r²SCAN single point with electric field gradients (10 atoms, 768 k-points): 48 s on 4 vCPUs (AMD EPYC).", "Our DFT code, r²SCAN single point (10 atoms, 384 k-points): 45 s on 4 vCPUs (AMD EPYC).", "Together these used 13 vCPU-minutes."]}}